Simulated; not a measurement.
{"formula": "Ba2ZnWO6", "space_group": "Fm-3m", "property": "formation and cohesive energy", "units": {"formation energy": "eV per atom", "cohesive energy": "eV per atom"}, "notes": ["These energies are for 0 K, without zero-point motion, and without spin–orbit coupling unless their method names it.", "The starting structure is a calculated one from the Materials Project, with 10 atoms in the primitive cell.", "The ground states with a U are in PBE+U (U = 6.2 eV on W).", "A method without structure_from relaxed the crystal itself. Its time sums all of its runs on this crystal, with any search of magnetic orders. A method with structure_from starts from that ground state, whose runs its time leaves out, and so does one with relaxed_again_from, which then relaxes the crystal by its own method. Runs on elements and free atoms, which many crystals share, are mostly left out too. Machines differ, so like runs' times can differ severalfold. K-points are counted before symmetry."], "calculated": {"the local density approximation": [{"method": "LDA", "program": "our DFT code", "notes": ["Its PAW files were made for PBE, and in tests two programs' LDA formation energies typically differed by 0.01 eV per atom, and by 0.02 in oxides."], "values": {"formation energy": -2.813}, "vCPU_hours": 0.044, "longest_run": "Our DFT code, LDA relaxation (10 atoms, 4×4×4 k-mesh, 5 steps): 16 s on 4 vCPUs (Intel Xeon)"}], "GGAs": [{"method": "BLYP", "program": "our DFT code", "values": {"formation energy": -2.539}, "vCPU_hours": 0.036, "longest_run": "Our DFT code, BLYP relaxation (10 atoms, 4×4×4 k-mesh, 8 steps): 13 s on 4 vCPUs (Intel Xeon)"}, {"method": "PBE", "program": "VASP 6.6.1", "values": {"formation energy": -2.441}}, {"method": "PBE", "program": "our DFT code", "values": {"formation energy": -2.44}, "vCPU_hours": 0.032, "longest_run": "Our DFT code, PBE relaxation (10 atoms, 4×4×4 k-mesh, 5 steps): 7 s on 4 vCPUs (Intel Xeon)"}, {"method": "PBEsol", "program": "our DFT code", "values": {"formation energy": -2.543}, "vCPU_hours": 0.041, "longest_run": "Our DFT code, PBEsol single point (10 atoms, 4×4×4 k-mesh, spin-polarised): 10 s on 4 vCPUs (Intel Xeon)"}, {"method": "PBEsol", "program": "VASP 6.6.1", "values": {"formation energy": -2.547}}, {"method": "revPBE", "program": "our DFT code", "values": {"formation energy": -2.278}, "vCPU_hours": 0.039, "longest_run": "Our DFT code, revPBE single point (10 atoms, 4×4×4 k-mesh, spin-polarised): 10 s on 4 vCPUs (Intel Xeon)"}, {"method": "RPBE", "program": "our DFT code", "values": {"formation energy": -2.262}, "vCPU_hours": 0.033, "longest_run": "Our DFT code, RPBE single point (10 atoms, 4×4×4 k-mesh, spin-polarised): 11 s on 4 vCPUs (Intel Xeon)"}], "GGAs with dispersion forces": [{"method": "BEEF-vdW", "program": "VASP 6.6.1", "values": {"formation energy": -2.49}}, {"method": "optB86b-vdW", "program": "VASP 6.6.1", "values": {"formation energy": -2.671}}, {"method": "optB88-vdW", "program": "VASP 6.6.1", "values": {"formation energy": -2.748}}, {"method": "PBE+D3", "program": "our DFT code", "values": {"formation energy": -2.52}, "vCPU_hours": 0.031, "longest_run": "Our DFT code, PBE+D3 relaxation (10 atoms, 4×4×4 k-mesh, 4 steps): 6 s on 4 vCPUs (Intel Xeon)"}, {"method": "rev-vdW-DF2", "program": "VASP 6.6.1", "values": {"formation energy": -2.65}}, {"method": "revPBE+D3", "program": "our DFT code", "values": {"formation energy": -2.428}, "vCPU_hours": 0.039, "longest_run": "Our DFT code, revPBE+D3 relaxation (10 atoms, 4×4×4 k-mesh, 4 steps): 16 s on 4 vCPUs (Intel Xeon)"}, {"method": "rVV10", "program": "VASP 6.6.1", "values": {"formation energy": -2.672}}, {"method": "vdW-DF-cx", "program": "VASP 6.6.1", "values": {"formation energy": -2.619}}, {"method": "vdW-DF2", "program": "VASP 6.6.1", "values": {"formation energy": -2.765}}, {"method": "vdW-DF3-opt2", "program": "VASP 6.6.1", "values": {"formation energy": -2.687}}], "meta-GGAs": [{"method": "LAK", "program": "VASP 6.6.1", "values": {"formation energy": -2.736}}, {"method": "MS2", "program": "VASP 6.6.1", "values": {"formation energy": -2.515}}, {"method": "revTPSS", "program": "VASP 6.6.1", "notes": ["In our tests this functional took one or more elements, which it isn't run on, to energies that seem too low by over 0.1 eV per atom. A compound could do the same."], "values": {"formation energy": -2.483}}, {"method": "r²SCAN", "program": "our DFT code", "values": {"formation energy": -2.705, "cohesive energy": 5.76}, "vCPU_hours": 0.048, "longest_run": "Our DFT code, r²SCAN single point (10 atoms, 4×4×4 k-mesh, spin-polarised): 14 s on 4 vCPUs (Intel Xeon)"}, {"method": "r²SCAN", "program": "VASP 6.6.1", "values": {"formation energy": -2.71, "cohesive energy": 5.74}}, {"method": "r²SCAN", "program": "ABINIT 10.8.3", "notes": ["With this program's PAW files, the formation energies of some oxides, nitrides and fluorides lay 0.04 to 0.07 eV per atom from another program's in tests."], "values": {"formation energy": -2.667}}, {"method": "r²SCAN+D3", "program": "our DFT code", "values": {"formation energy": -2.746}, "vCPU_hours": 0.052, "longest_run": "Our DFT code, r²SCAN+D3 single point (10 atoms, 4×4×4 k-mesh, spin-polarised): 9 s on 4 vCPUs (Intel Xeon)"}, {"method": "r²SCAN+D4", "program": "our DFT code", "values": {"formation energy": -2.748}, "vCPU_hours": 0.036, "longest_run": "Our DFT code, r²SCAN+D4 single point (10 atoms, 4×4×4 k-mesh, spin-polarised): 9 s on 4 vCPUs (Intel Xeon)"}, {"method": "r²SCAN+rVV10", "program": "our DFT code", "values": {"formation energy": -2.775, "cohesive energy": 5.94}, "vCPU_hours": 0.09, "longest_run": "Our DFT code, r²SCAN+rVV10 relaxation (10 atoms, 4×4×4 k-mesh, 5 steps): 37 s on 4 vCPUs (Intel Xeon)"}, {"method": "SCAN", "program": "VASP 6.6.1", "values": {"formation energy": -2.698}}, {"method": "r²SCAN+rVV10, corrected for spin–orbit coupling", "program": "our DFT code", "structure_from": "r²SCAN+rVV10", "spin_orbit_shift_from": {"formation energy": "r²SCAN+rVV10+SOC in our DFT code"}, "values": {"formation energy": -2.77}, "vCPU_hours": 0.029, "longest_run": "Our DFT code, r²SCAN+rVV10+SOC single point with band energies (10 atoms, 4×4×4 k-mesh, bands at 8 k-points): 26 s on 4 vCPUs (AMD EPYC)"}, {"method": "r²SCAN, corrected for spin–orbit coupling", "program": "our DFT code", "structure_from": "r²SCAN", "spin_orbit_shift_from": {"formation energy": "r²SCAN+SOC in our DFT code"}, "values": {"formation energy": -2.699}, "vCPU_hours": 0.016, "longest_run": "Our DFT code, r²SCAN+SOC single point with band energies (10 atoms, 4×4×4 k-mesh, bands at 8 k-points): 14 s on 4 vCPUs (AMD EPYC)"}], "functionals with a Hubbard U": [{"method": "PBE+U", "program": "our DFT code", "is_fitted_to_such_measurements": true, "notes": ["The reference energies of O₂, F₂, Cl₂ and each metal with a U, and most values of U, were fitted to measured formation enthalpies, which may have included this crystal's."], "values": {"formation energy": -2.606}, "vCPU_hours": 0.052, "longest_run": "Our DFT code, PBE+U relaxation (10 atoms, 4×4×4 k-mesh, 5 steps): 21 s on 4 vCPUs (Intel Xeon)"}], "hybrid functionals": [{"method": "B3LYP", "program": "our DFT code", "values": {"formation energy": -2.641}, "vCPU_hours": 0.32, "longest_run": "Our DFT code, B3LYP single point with band energies (10 atoms, 4×4×4 k-mesh, bands at 1 k-point): 37 s on 16 vCPUs (AMD EPYC)"}, {"method": "HSE06", "program": "our DFT code", "values": {"formation energy": -2.5}, "vCPU_hours": 0.31, "longest_run": "Our DFT code, HSE06 single point with band energies (10 atoms, 4×4×4 k-mesh, bands at 1 k-point): 23 s on 16 vCPUs (Intel Xeon)"}, {"method": "HSE06", "program": "VASP 6.6.1", "values": {"formation energy": -2.501}}, {"method": "HSE06+D3", "program": "our DFT code", "values": {"formation energy": -2.601}, "vCPU_hours": 0.32, "longest_run": "Our DFT code, r²SCAN+rVV10 relaxation (10 atoms, 4×4×4 k-mesh, 5 steps): 37 s on 4 vCPUs (Intel Xeon)"}, {"method": "HSEsol", "program": "our DFT code", "values": {"formation energy": -2.6}, "vCPU_hours": 0.24, "longest_run": "Our DFT code, HSEsol relaxation (10 atoms, 3×3×3 k-mesh, 4 steps): 31 s on 16 vCPUs (AMD EPYC)"}, {"method": "PBE0", "program": "our DFT code", "values": {"formation energy": -2.522}, "vCPU_hours": 0.22, "longest_run": "Our DFT code, PBE0 relaxation (10 atoms, 3×3×3 k-mesh, 4 steps): 27 s on 16 vCPUs (Intel Xeon)"}, {"method": "r²SCAN0", "program": "our DFT code", "values": {"formation energy": -2.699}, "vCPU_hours": 0.41, "longest_run": "Our DFT code, r²SCAN0 relaxation (10 atoms, 3×3×3 k-mesh, 4 steps): 65 s on 16 vCPUs (AMD EPYC)"}, {"method": "r²SCANh", "program": "our DFT code", "values": {"formation energy": -2.702}, "vCPU_hours": 0.26, "longest_run": "Our DFT code, r²SCANh single point with band energies (10 atoms, 4×4×4 k-mesh, bands at 1 k-point): 27 s on 16 vCPUs (AMD EPYC)"}, {"method": "HSE06, corrected for spin–orbit coupling", "program": "our DFT code", "structure_from": "HSE06", "spin_orbit_shift_from": {"formation energy": "r²SCAN+SOC in our DFT code"}, "values": {"formation energy": -2.495}, "vCPU_hours": 0.16, "longest_run": "Our DFT code, HSE06+SOC single point with band energies (10 atoms, 3×3×3 k-mesh, bands at 2 k-points): 32 s on 16 vCPUs (AMD EPYC)"}]}, "without_a_value": [{"methods": ["AM05 in VASP"], "why": "It ran, and gave no value of this that we count. Its report says: Elemental O couldn't be calculated in AM05, so there is no formation energy."}, {"methods": ["r²SCAN-L in VASP"], "why": "Our set-up doesn't run it."}, {"methods": ["OFR2 in VASP"], "why": "Our set-up doesn't run it."}]}